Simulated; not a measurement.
{"formula": "La3Ga5SnO14", "space_group": "P321", "property": "point defect", "of": {"defect": "Sb on Sn's site"}, "method": {"name": "HSE06 supercell at one k-point, with the atoms held where r²SCAN left them after a search in PBEsol, and corrected for its size", "program": "VASP 6.6.1, with our DFT code for the band gap and the permittivities, and pydefect 0.10.1 for the correction"}, "notes": ["VASP then ran HSE06 on four of the defect's structures and on the perfect cell, with the atoms held. Those are the states that were stable in r²SCAN or might become so, and the hybrid hasn't tested any other charge. The valence-band top is the perfect cell's highest level, moved by r²SCAN's step from its k-point to the true top, and the gap of 5.2 eV is HSE06's by our DFT code. These values leave out spin–orbit coupling, which hardly changes the ground state's gap.", "Only the nearest neighbours are listed, so longer bonds may be left out.", "The remaining notes are on the crystal's structure and ground state.", "The gap in r²SCAN is typically 20 to 30% too narrow, by our tests."], "caution": "Some of these results are doubtful; see the notes after them.", "structure": {"cell": {"a": 8.281, "c": 5.167}, "sites": [["La", "3e", 0.4279, 0, 0], ["Ga", "2d", "1/3", "2/3", 0.4697], ["Ga", "3f", 0.7558, 0, 0.5], ["Sn", "1a", 0, 0, 0], ["O", "2d", "1/3", "2/3", 0.8191], ["O", "6g", 0.0828, 0.2266, 0.7585], ["O", "6g", 0.147, 0.6886, 0.3049]], "relaxed_in": "r²SCAN", "starting_structure": "a measured one from the Crystallography Open Database"}, "values": {"host_band_gap_eV": 5.18, "stable_charges": null, "transition_levels": [{"charges": "+1/-1", "above_valence_band_eV": null, "below_conduction_band_eV": null}]}, "ground_state": {"method": "r²SCAN", "program": "our DFT code", "energy_above_hull_meV_per_atom": 0, "magnetic_order": "none"}, "notes_on_the_results": {"notes": ["By its imaginary polar vibration the perfect crystal would distort at 0 K, and these numbers are for the undistorted form.", "Charges from +1 to −1 were calculated, in a supercell of 69 atoms whose images lie 9.8 Å apart. There, at one mean-value k-point, away from Γ, VASP relaxed ten defect structures with PBEsol, and then, with r²SCAN, the best at each charge that the defect held. A relaxation stops, often at its first step in the second functional, once it is predicted to gain under 4 meV more in the first or 8 meV in the second, and that gain is counted. One that runs out of steps may have up to 50 meV left. The size correction (after Kumagai and Oba) uses a static permittivity taken as 19 to 112 by axis. In our DFT code's perturbation theory with r²SCAN a polar vibration is imaginary, at 20i cm⁻¹, so the crystal has no static permittivity of its own, and that vibration is taken as real and very soft.", "As the Fermi level rises through the gap, the defect's charge seems to go from +1 to −1. (+1/−1) isn't settled: at a charge of 0, the study in r²SCAN, with self-interaction taken out, traps its electron, and the hybrid binds it less than that study does, and by under 0.6 eV if at all, on a structure from that study. Whatever that state's energy, the charges +1 and −1 cross 4.38 eV above the valence-band top and 0.80 eV below the conduction-band bottom, so the donor level is at least that deep. The charge of −1 may not be stable at all, since the state at a charge of 0 may lie lower.", "Counting from the valence-band top, the study from r²SCAN's energies, in the same gap, has (+1/0) at 4.25 eV; (0/−1) at 4.35 eV. That study's energy at a charge of 0 isn't plain r²SCAN's, whose self-interaction tends to spread a carrier. The trapped electron's energy is taken from its orbital, as calculated in the same structure without that carrier. Not all of that study's levels are settled.", "At a charge of +1, it has 6 O at 1.99 Å, where Sn had 6 O at 2.06 Å. At a charge of −1, it has 6 O at 2.16 to 2.37 Å, where Sn had 6 O at 2.06 Å.", "With self-interaction taken out, the study in r²SCAN traps an electron 0.92 eV from the conduction-band bottom, at a charge of 0. Methods can differ by half an eV or more on such a carrier, even on one structure.", "These further numbers aren't settled. A state at a charge of 0 isn't counted, since a carrier is bound less than in r²SCAN with its self-interaction taken out. If it is counted, then by HSE06's own states, at +1, 0 and −1, the metastable (+1/0) lies 0.35 eV below the conduction-band bottom.", "HSE06 often makes so wide a gap too narrow, by a few tenths of an eV or, in the widest, by over 2 eV, so levels may lie further from one edge or both than is given, and one just inside the true gap may be missed."], "on_the_method": {"known_error": "Twenty donors' levels were 0.13 eV from measured ones on average, but the eight deeper than 0.1 eV were 0.3 off and the worst 1.2."}}, "run_times": {"this_property": ["Our DFT code, r²SCAN single point (23 atoms, 36 k-points): 14 s on 4 vCPUs (AMD EPYC).", "Our DFT code, HSE06 single point with band energies (23 atoms, 36 k-points, bands at 1 k-point): 1.8 min on 16 vCPUs (AMD EPYC).", "Our DFT code, r²SCAN single point with band energies (23 atoms, 72 k-points, bands at 4 k-points): 20 s on 4 vCPUs (AMD EPYC).", "Our DFT code, r²SCAN DFPT Γ-point phonons, permittivity and Born charges with their ground state (23 atoms, 36 k-points, further k-points of its own for the field's response): 80 s on 16 vCPUs (AMD EPYC).", "pydefect, finite-size charge corrections, 15 runs: 2 to 4 s each on 4 vCPUs, summing to 41 s.", "Its runs, timed or not, include those on the perfect crystal, and the semilocal search for the defect's structures."]}}